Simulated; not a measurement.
{"material": "amorphous SiO₂/largely crystalline HfO₂ with an oxide layer of 50% Gd and 50% Nb", "family": "dipole layers between amorphous silica and largely crystalline hafnia", "design": {"dopant": "Nb", "codopant": "Gd", "share": 50}, "added_cations_1e14_per_cm2": {"Gd": 3.63, "Nb": 3.63}, "method": "Learned potentials made this structure. NEP89 quenched the two films, and PET-MAD relaxed them, and then, with every mass set to 25 u, melted the middle of the stack at 5000 K, held it at 3200 K for 4.5 ps, cooled it to 1400 K in 9 ps and then to 100 K, and relaxed it. r²SCAN in VASP at 420 eV (PAW, Γ point, dipole correction) then relaxed it for up to 12 steps, towards 0.12 eV/Å. Atoms tagged 0 stayed where the potentials put them, and those tagged 2 moved as one body. A threshold shift is the vacuum step of a blank, which is the same stack with a layer of HfO₂, less this stack's. The learned potential is poor for open 4f shells, so it melted Y in place of Gd, and only the DFT relaxation tells the two apart. There Gd is trivalent, with its 4f electrons held in the core, so their levels are left out of the gap. Our DFT code has no PAW file of Eu, Gd or Yb with 4f in the core, so VASP calculated these cells. The undoped ones are our DFT code's.", "check_against_measurements": "This method missed its check: for six elements, differences between mean shifts were 0.32 V off, where 0.25 was allowed and predicting no change gives 0.44. That supports a large change's direction, and not its size. The other quantities are unchecked. Measured with Gd alone, in other stacks: about −0.35 V from a cap of unknown dose, though +0.11 V without the gate's silicon overlayer (Caraveo-Frescas et al., Applied Physics Letters, 2012). No measured shift was compared for Nb.", "limits": "There is no silicon channel, gate metal or fixed charge, and the layer was put at the interface by hand. The potentials have no explicit long-range electrostatics. PET-MAD's energies favour large dipoles more than r²SCAN's do, so it probably exaggerates differences between layers. The slab's free faces can set its gap. The melt's height is fixed by an assumed volume for each oxide, which the added thickness mostly repeats.", "note": "This is one small glass. Its step scatters from glass to glass by 0.6 to 1.2 V, depending on the layer, so only the mean of many is a prediction. A state's shares are of its weight inside VASP's PAW spheres, and another division would give other shares.", "zero_of_the_shifts": "The blank only adds HfO₂ to HfO₂, which should shift nothing, yet its vacuum step lies 0.26 ± 0.05 V from that of the stack with no layer, for an unknown cause. So the zero of these shifts is unsure by about that much, and those from the blank were mostly more negative than the measured ones. This layer's mean shift is negative from the blank and positive from the stack with no layer, so the calculation doesn't show which way it moves a threshold.", "threshold_shift_of_all_cells_V": {"mean": -0.213, "standard_error": 0.074, "cells": 127, "mean_from_the_stack_with_no_layer": 0.05}, "r2SCAN": {"vacuum_step_hafnia_less_silica_eV": -1.715, "slab_gap_eV": 2.867, "highest_filled_state_shares": {"O": 0.93, "Si": 0.01, "Hf": 0.01, "Nb": 0.0, "Gd": 0.05}, "lowest_empty_state_shares": {"O": 0.13, "Si": 0.0, "Hf": 0.05, "Nb": 0.82, "Gd": 0.0}, "threshold_shift_V": -0.126, "largest_force_left_eV_per_angstrom": 0.255, "dopants": {"Gd": {"effective_coordination_number": 4.71, "oxygen_bond_angstrom": 2.276, "share_of_its_oxygens_on_Si": 0.62, "share_of_its_oxygens_on_Hf": 0.12}, "Nb": {"effective_coordination_number": 5.13, "oxygen_bond_angstrom": 1.982, "share_of_its_oxygens_on_Si": 0.15, "share_of_its_oxygens_on_Hf": 0.65}}, "Si_O_Si_bridges": 42, "oxygens_on_one_Si": 12, "O_O_bonds": 0}, "structure_from_the_learned_potentials": {"cell_angstrom": [10.5, 10.5, 30.0], "elements": "O Si O Si O O Si Si O Si O Si O O O O Si O O O O Si Si O O O Si O O O O O Si O O O O Si O O O O Si O O Si Si Si O O O Si O O Si O O O O O O Si Si O O O O O Si Si Si Si O Hf O O Hf O O O Hf Hf O O O Hf O Hf O Hf O O Hf O O O O Hf O O O O O Hf Hf O O Hf Hf O O Hf Hf O Hf O O Hf O O O O O O O O Hf O Hf O Hf O O O O O O Hf O O O Hf Hf Hf O O O O O O O Nb O Nb O O Gd Nb O O O O O O Gd Gd Nb Gd", "tags": "001110000111110001010111100110010101011101101011111100110110000000000011112222222112121111212222121111112121222222222121111222211122121211112111111111111111111111111111", "positions_angstrom": [[10.264, 2.8, 5.615], [2.263, 7.018, 7.159], [6.163, 5.948, 14.957], [6.078, 1.902, 11.749], [3.409, 7.299, 11.171], [3.798, 2.827, 8.404], [10.419, 5.594, 7.655], [8.931, 3.667, 6.123], [3.517, 6.931, 6.156], [6.476, 7.038, 13.806], [3.956, 0.661, 9.991], [3.718, 2.277, 9.996], [8.874, 4.66, 11.514], [5.24, 9.068, 10.92], [2.628, 7.058, 8.74], [5.298, 7.05, 7.98], [6.586, 6.3, 8.572], [4.271, 2.633, 17.488], [7.691, 7.498, 8.637], [8.965, 7.009, 10.845], [1.378, 5.684, 6.976], [1.172, 1.737, 11.736], [4.318, 8.28, 12.021], [8.968, 2.457, 10.004], [0.422, 0.496, 10.97], [4.754, 1.205, 6.463], [3.985, 2.627, 6.8], [6.548, 0.803, 10.635], [6.725, 6.163, 18.833], [5.816, 10.239, 8.433], [1.142, 0.468, 6.245], [5.226, 7.24, 12.845], [9.658, 3.0, 8.685], [0.099, 4.903, 17.04], [2.437, 2.69, 6.251], [1.791, 1.132, 13.06], [10.167, 6.987, 8.431], [7.845, 5.904, 11.28], [4.964, 2.851, 10.926], [5.439, 1.172, 13.004], [7.506, 3.908, 5.337], [1.175, 8.442, 10.694], [5.396, 10.385, 9.994], [3.308, 9.922, 7.555], [10.388, 2.714, 12.125], [5.055, 7.336, 6.393], [0.392, 9.702, 10.06], [9.079, 7.72, 9.38], [6.685, 5.745, 10.152], [7.498, 2.631, 12.163], [9.362, 9.256, 9.714], [0.256, 3.812, 15.751], [1.452, 8.335, 6.651], [1.031, 9.946, 8.651], [2.077, 7.102, 10.309], [2.255, 2.483, 10.723], [5.306, 8.948, 6.169], [1.282, 5.898, 10.987], [7.589, 6.321, 12.818], [5.923, 6.235, 5.527], [10.247, 4.506, 8.837], [1.723, 9.815, 7.23], [6.281, 4.722, 6.098], [6.855, 5.044, 7.588], [4.933, 3.802, 6.17], [8.547, 2.899, 7.506], [9.44, 5.187, 6.433], [0.447, 2.175, 8.1], [0.943, 2.064, 6.53], [4.836, 10.209, 7.127], [9.747, 6.329, 17.322], [8.922, 3.025, 11.514], [0.043, 7.677, 17.015], [0.631, 9.491, 19.209], [0.689, 6.52, 24.599], [0.684, 8.962, 24.661], [9.439, 2.574, 24.238], [2.435, 6.569, 22.641], [4.185, 6.519, 24.598], [2.436, 1.321, 22.657], [2.435, 7.815, 24.23], [2.599, 1.551, 16.99], [7.046, 4.017, 17.155], [9.435, 9.294, 22.848], [6.125, 1.359, 15.765], [5.938, 2.574, 24.238], [4.185, 0.245, 21.047], [5.859, 1.825, 20.616], [4.222, 8.013, 20.792], [2.462, 6.964, 20.492], [5.933, 6.573, 22.64], [3.223, 0.24, 15.623], [0.688, 5.156, 23.122], [2.436, 4.039, 22.841], [7.687, 8.962, 24.663], [0.686, 3.718, 24.657], [7.668, 0.354, 20.836], [9.436, 7.817, 24.231], [9.422, 3.314, 19.089], [7.662, 8.052, 21.172], [8.306, 6.53, 16.569], [9.505, 5.913, 18.929], [4.014, 2.803, 20.671], [9.325, 7.118, 20.649], [4.186, 10.408, 23.139], [0.808, 0.149, 20.905], [9.439, 6.569, 22.644], [0.634, 4.338, 19.368], [7.687, 10.41, 23.141], [5.938, 4.044, 22.844], [7.688, 1.276, 24.616], [2.437, 2.571, 24.239], [0.686, 10.408, 23.139], [9.44, 4.04, 22.839], [7.69, 5.156, 23.12], [0.69, 1.274, 24.615], [4.184, 8.96, 24.659], [9.366, 1.778, 20.558], [4.188, 1.274, 24.614], [4.275, 5.438, 20.684], [6.078, 8.737, 19.22], [2.327, 5.57, 19.036], [0.672, 2.774, 20.803], [5.937, 9.298, 22.851], [7.69, 3.718, 24.653], [5.937, 1.325, 22.657], [5.936, 7.816, 24.23], [2.771, 0.54, 18.877], [7.659, 10.001, 18.935], [9.679, 0.56, 18.963], [4.186, 5.155, 23.122], [2.435, 9.294, 22.848], [7.763, 5.497, 20.996], [9.437, 1.32, 22.658], [0.64, 5.472, 21.007], [7.684, 6.521, 24.594], [0.694, 7.993, 20.681], [2.37, 1.65, 20.548], [2.22, 3.097, 18.854], [7.779, 1.499, 17.973], [4.186, 3.717, 24.655], [7.693, 4.355, 19.302], [4.228, 9.574, 19.425], [6.086, 7.081, 20.559], [7.004, 8.477, 14.346], [4.581, 5.282, 17.66], [5.849, 3.478, 19.29], [8.324, 9.83, 16.943], [9.607, 2.636, 16.051], [3.614, 9.205, 13.157], [1.625, 2.979, 16.031], [9.565, 0.855, 16.755], [0.209, 7.984, 13.832], [3.91, 4.258, 19.074], [5.66, 0.718, 18.898], [2.495, 8.502, 19.025], [5.195, 10.289, 14.53], [6.202, 2.332, 17.276], [5.513, 7.836, 16.793], [7.654, 2.858, 20.815], [10.02, 10.478, 15.133], [0.139, 4.677, 14.417], [9.24, 8.663, 19.259], [0.845, 0.377, 17.275], [9.101, 8.437, 15.341], [0.088, 6.072, 12.75], [6.159, 6.218, 16.875], [1.622, 9.862, 14.142]]}, "structure_after_r2SCAN": {"cell_angstrom": [10.5, 10.5, 30.0], "elements": "O Si O Si O O Si Si O Si O Si O O O O Si O O O O Si Si O O O Si O O O O O Si O O O O Si O O O O Si O O Si Si Si O O O Si O O Si O O O O O O Si Si O O O O O Si Si Si Si O Hf O O Hf O O O Hf Hf O O O Hf O Hf O Hf O O Hf O O O O Hf O O O O O Hf Hf O O Hf Hf O O Hf Hf O Hf O O Hf O O O O O O O O Hf O Hf O Hf O O O O O O Hf O O O Hf Hf Hf O O O O O O O Nb O Nb O O Gd Nb O O O O O O Gd Gd Nb Gd", "tags": "001110000111110001010111100110010101011101101011111100110110000000000011112222222112121111212222121111112121222222222121111222211122121211112111111111111111111111111111", "positions_angstrom": [[10.264, 2.8, 5.615], [2.263, 7.018, 7.159], [6.282, 6.15, 14.84], [6.115, 2.046, 11.714], [3.363, 7.749, 11.135], [3.798, 2.827, 8.404], [10.419, 5.594, 7.655], [8.931, 3.667, 6.123], [3.517, 6.931, 6.156], [6.585, 7.144, 13.595], [4.004, 0.707, 10.017], [3.718, 2.318, 9.999], [9.015, 4.688, 11.408], [5.432, 9.217, 10.987], [2.628, 7.058, 8.74], [5.298, 7.05, 7.98], [6.586, 6.3, 8.572], [4.584, 3.2, 17.269], [7.691, 7.498, 8.637], [9.002, 7.047, 10.798], [1.378, 5.684, 6.976], [1.21, 1.728, 11.746], [4.445, 8.457, 12.045], [9.03, 2.44, 10.022], [0.485, 0.456, 11.006], [4.754, 1.205, 6.463], [3.985, 2.627, 6.8], [6.596, 0.99, 10.561], [7.017, 6.756, 18.624], [5.816, 10.239, 8.433], [1.142, 0.468, 6.245], [5.3, 7.229, 12.659], [9.658, 3.0, 8.685], [0.427, 5.339, 16.846], [2.437, 2.69, 6.251], [1.919, 1.183, 13.054], [10.167, 6.987, 8.431], [7.935, 5.88, 11.214], [4.941, 2.947, 10.926], [5.552, 1.296, 12.989], [7.506, 3.908, 5.337], [0.963, 8.32, 10.617], [5.472, 10.489, 9.994], [3.308, 9.922, 7.555], [10.41, 2.662, 12.173], [5.055, 7.336, 6.393], [0.349, 9.711, 10.045], [9.086, 7.77, 9.338], [6.737, 5.718, 10.132], [7.526, 2.791, 12.134], [9.31, 9.327, 9.65], [0.512, 4.197, 15.586], [1.452, 8.335, 6.651], [1.031, 9.946, 8.651], [2.131, 7.174, 10.293], [2.24, 2.484, 10.693], [5.306, 8.948, 6.169], [1.54, 5.879, 11.005], [7.694, 6.308, 12.744], [5.923, 6.235, 5.527], [10.247, 4.506, 8.837], [1.723, 9.815, 7.23], [6.281, 4.722, 6.098], [6.855, 5.044, 7.588], [4.933, 3.802, 6.17], [8.547, 2.899, 7.506], [9.44, 5.187, 6.433], [0.447, 2.175, 8.1], [0.943, 2.064, 6.53], [4.836, 10.209, 7.127], [10.091, 6.79, 17.002], [8.993, 3.062, 11.514], [0.364, 8.071, 16.498], [1.185, 10.194, 19.044], [1.091, 7.258, 24.35], [1.086, 9.7, 24.411], [9.841, 3.312, 23.988], [2.837, 7.307, 22.391], [4.587, 7.257, 24.348], [2.838, 2.059, 22.407], [2.837, 8.553, 23.98], [2.934, 2.043, 16.808], [7.438, 4.513, 17.046], [9.837, 10.032, 22.598], [6.564, 1.739, 15.645], [6.34, 3.312, 23.989], [4.573, 0.934, 20.831], [6.199, 2.483, 20.383], [4.641, 8.71, 20.592], [2.93, 7.605, 20.251], [6.335, 7.311, 22.39], [3.641, 0.621, 15.676], [1.09, 5.894, 22.873], [2.838, 4.777, 22.591], [8.089, 9.7, 24.413], [1.088, 4.456, 24.407], [8.064, 1.009, 20.653], [9.838, 8.555, 23.981], [9.75, 3.957, 18.895], [8.134, 8.819, 20.582], [8.588, 6.944, 16.347], [9.901, 6.536, 18.657], [4.338, 3.469, 20.452], [9.858, 7.747, 20.358], [4.588, 11.146, 22.889], [1.229, 0.832, 20.749], [9.841, 7.307, 22.394], [0.97, 4.96, 19.135], [8.089, 11.148, 22.891], [6.34, 4.782, 22.594], [8.089, 2.014, 24.366], [2.839, 3.309, 23.989], [1.088, 11.146, 22.89], [9.842, 4.778, 22.589], [8.092, 5.894, 22.87], [1.092, 2.012, 24.366], [4.586, 9.698, 24.409], [9.687, 2.442, 20.299], [4.59, 2.012, 24.364], [4.659, 6.154, 20.451], [6.393, 9.35, 18.899], [2.674, 6.166, 18.842], [1.01, 3.455, 20.582], [6.339, 10.036, 22.601], [8.092, 4.456, 24.404], [6.339, 2.063, 22.407], [6.338, 8.554, 23.98], [2.998, 1.122, 18.733], [8.164, 10.345, 18.929], [10.182, 1.18, 18.782], [4.588, 5.893, 22.872], [2.837, 10.032, 22.598], [8.154, 6.232, 20.758], [9.839, 2.058, 22.408], [0.965, 6.162, 20.754], [8.086, 7.259, 24.344], [1.19, 8.668, 20.492], [2.691, 2.338, 20.354], [2.516, 3.683, 18.599], [8.134, 1.941, 17.951], [4.588, 4.455, 24.405], [8.017, 4.98, 19.093], [4.611, 10.243, 19.218], [6.47, 7.741, 20.298], [7.162, 8.604, 14.014], [4.885, 5.877, 17.4], [6.175, 4.118, 19.118], [8.581, 10.236, 16.885], [9.858, 3.071, 15.957], [3.886, 9.319, 13.308], [1.897, 3.379, 15.816], [9.839, 1.26, 16.62], [0.369, 8.368, 13.655], [4.232, 4.823, 18.805], [5.886, 1.394, 18.706], [2.959, 9.088, 18.764], [5.508, 10.458, 14.611], [6.568, 2.781, 17.127], [5.884, 8.442, 16.387], [7.994, 3.523, 20.6], [10.164, 10.901, 14.947], [0.301, 5.03, 14.253], [9.886, 9.233, 18.933], [1.216, 0.711, 16.968], [9.224, 8.882, 15.057], [0.188, 6.421, 12.583], [6.486, 6.775, 16.649], [1.858, 10.027, 14.32]]}, "run_times": ["melt and quench of 2 cells with the learned potential PET-MAD, 64 runs (168 atoms): 2,176 to 6,065 s each on 4 vCPUs (AMD EPYC, Intel Xeon).", "r²SCAN relaxation in VASP, 128 runs (168 atoms): 936 to 8,833 s each on 16 vCPUs (AMD EPYC, Intel Xeon).", "HSE06 single point in VASP, 4 runs (168 atoms): 1,689 to 2,091 s each on 16 vCPUs (AMD EPYC)."]}